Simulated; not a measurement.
{"formula": "LiAgCu2O2", "space_group": "Ibam", "property": "refractive index and optical absorption", "method": {"name": "r²SCAN by independent particles, moved to HSE06's gap, without excitons, local fields, phonons or spin–orbit coupling", "program": "dft", "known_error": "In our tests on 54 crystals with direct gaps over 1.2 eV, it missed the refractive index measured below the gap by 3% on average, while Abbe numbers were about a quarter too high, and absorption near the edge was often only half the measured."}, "notes": ["The onsets share the error of HSE06's gap. In our tests on 80 compounds of Cu or Ag, HSE06 missed the measured gap by 0.35 eV on average, and was usually too narrow.", "Coordinates of k are in the reciprocal axes of the conventional cell.", "The remaining notes are on the crystal's structure and ground state.", "r²SCAN binds monovalent Cu in oxides too weakly against divalent Cu and the metal, by about 0.1 eV for each Cu atom in our test against measurement. So it makes Cu₂O unstable against CuO and Cu, though the real one is stable.", "r²SCAN puts Cu's and Ag's filled d levels too high, so such a compound's gap is typically 0.8 to 1.5 eV too narrow, and can close."], "structure": {"cell": {"a": 6.04, "b": 8.94, "c": 5.358}, "sites": [["Li", "4a", 0, 0, 0.25], ["Ag", "4d", 0.5, 0, 0], ["Cu", "8e", 0.25, 0.25, 0.25], ["O", "8j", 0.1759, 0.1168, 0]], "relaxed_in": "r²SCAN", "starting_structure": "a calculated one from the Open Quantum Materials Database"}, "values": {"refractive_index_at_long_wavelengths": 2.54, "electronic_permittivity": 6.46, "refractive_index_at_589_nm": 2.85, "refractive_index_at_589_nm_by_polarisation": {"along a": 2.76, "along b": 2.75, "along c": 3.02}, "birefringence_at_long_wavelengths": 0.084, "birefringence_at_589_nm": 0.269, "abbe_number": null, "onset_of_direct_absorption_at_1_per_μm_eV": 2.24, "onset_above_band_gap_eV": 0.09, "onset_of_direct_absorption_at_10_per_μm_eV": 3.07, "direct_absorption_at_589_nm_per_μm": 0, "efficiency_of_an_ideal_solar_cell_0.5_μm_thick_by_direct_absorption_percent": 16.8}, "ground_state": {"method": "r²SCAN", "program": "dft", "energy_above_hull_meV_per_atom": 78, "magnetic_order": "none"}, "notes_on_the_results": {"notes": ["Every transition is moved up by 0.97 eV, which makes the least direct gap 2.22 eV, as in HSE06. The band gap in HSE06 is 2.14 eV, and without phonons nothing is absorbed between the two.", "The transition across r²SCAN's least direct gap, at a point near k = (0, 0.25, 0), is weak: its Kane energy 2|p|²/m is 0.27 eV, as a mean over polarisations (0.00 along a, 0.00 along b and 0.81 along c). The first transition at that point whose mean Kane energy is 1 eV or more lies 1.20 eV higher.", "Some polarisation reaches 1 per μm at 2.22 eV, and at 2.72 eV all of them do, a spread of 0.50 eV. By axis, it is first reached at 2.50 eV along a, 2.72 eV along b and 2.22 eV along c.", "Up to 9 eV, the mean ε₂, smoothed by 0.1 eV, has a peak of 11 at 4.3 eV.", "The mean index rises by 0.1622 from 656 to 486 nm, for an Abbe number of 11.4, which doesn't count, since the crystal absorbs at or near those wavelengths.", "Sunlight (AM1.5G) offers 11.7 mA/cm² above the band gap of 2.14 eV, of which a film 500 nm thick on a mirror, with no reflection at its front, absorbs 9.9 by direct transitions. With only the radiative loss of a perfect absorber with that gap, a film's efficiency would be 16.8%."]}, "run_times": {"this_property": ["HSE06 single point with band energies (12 atoms, 5×5×5 k-mesh, bands at 3 k-points): 40 s on 16 vCPUs (Intel Xeon).", "r²SCAN single point with independent-particle optics (12 atoms, 128 k-points, 106 bands, k·p interpolation between the k-points): 58 s on 4 vCPUs (Intel Xeon).", "r²SCAN single point with independent-particle optics (12 atoms, 128 k-points, 1 k-point for the optics, 16 empty bands): 18 s on 4 vCPUs (Intel Xeon).", "Together these used 16 vCPU-minutes."]}}